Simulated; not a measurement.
{"formula": "RbK2MgCl5", "space_group": "Immm", "property": "Bader charges", "method": {"name": "r²SCAN+rVV10, with Bader's analysis of the density", "program": "our DFT code", "known_error": "In our tests on over 100 crystals, our DFT code's and VASP's mean charges of an element differed by 0.01 e in the median, and by about 0.3 e at most, in perchlorates, where our DFT code's match a calculation with all the electrons."}, "notes": ["A Bader charge is not an oxidation state: in a salt it's usually smaller, and in an alloy it also counts how the atoms share the space.", "Our own script averages the atoms' charges, and gives any maximum of the density on a bond between two like atoms of a non-metal or metalloid to those atoms.", "The remaining notes are on the crystal's structure and ground state.", "The gap of a halide in r²SCAN+rVV10 is typically 25 to 35% too narrow, by our tests."], "structure": {"cell": {"a": 4.833, "b": 7.239, "c": 14.57}, "sites": [["Rb", "2a", 0, 0, 0], ["K", "4j", 0.5, 0, 0.2913], ["Mg", "2c", 0.5, 0.5, 0], ["Cl", "2d", 0.5, 0, 0.5], ["Cl", "8l", 0, 0.2428, 0.3758]], "relaxed_in": "r²SCAN+rVV10", "starting_structure": "a calculated one from the Alexandria database"}, "values": {"mean_charges_e": {"Rb": 0.88, "K": 0.86, "Mg": 1.74, "Cl": -0.87}, "mean_basin_volumes_Å3": {"Rb": 29.2, "K": 21.0, "Mg": 5.4, "Cl": 33.7}}, "ground_state": {"method": "r²SCAN+rVV10", "program": "our DFT code", "energy_above_hull_meV_per_atom": 16, "magnetic_order": "none"}, "notes_on_the_results": {"notes": ["The basins leave out 4% of the cell, where the density is under 0.001 electrons per bohr³."]}, "run_times": {"this_property": ["Our DFT code, r²SCAN+rVV10 single point with Bader charges (9 atoms, 144 k-points): 11 s on 4 vCPUs (AMD EPYC)."]}}